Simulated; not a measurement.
{"formula": "C10H8N2", "space_group": "P2_1/c", "property": "spin–orbit splittings at the band edges", "method": {"name": "r²SCAN with spin–orbit coupling", "program": "dft", "known_error": "In our tests on 11 semiconductors with no atom heavier than tellurium, r²SCAN's split-off energies were typically 5% under the measured ones (in Carrier and Wei, arXiv:cond-mat/0403409), while its gaps are usually too narrow, and its spin splittings have had only one test against measurement (Sakano et al., arXiv:1205.3005)."}, "notes": ["The bands, and so the gap, were made self-consistent with spin–orbit coupling, with no atom moved.", "The crystal has an inversion, which with time reversal keeps every level twofold, so no band's spins are split.", "The remaining notes are on the crystal's structure and ground state.", "In a crystal of molecules, the gap in r²SCAN+rVV10 was typically 35 to 45% narrower than by G₀W₀ in our tests."], "values": {"r²SCAN_gap_without_the_coupling_eV": 3.3, "r²SCAN_gap_with_the_coupling_eV": 3.3, "valence_top_at": "Γ", "conduction_bottom_at": "Γ", "valence_spin_splitting_meV": 0, "valence_spin_splitting_coefficient_α_eV_Å": 0, "conduction_spin_splitting_meV": 0, "conduction_spin_splitting_coefficient_α_eV_Å": 0}, "structure": {"cell": {"a": 3.834, "b": 9.19, "c": 11.444, "beta": 92.13}, "sites": [["C", "4e", 0.0138, 0.1488, 0.4646], ["C", "4e", 0.03, 0.1964, 0.9257], ["C", "4e", 0.1314, 0.6098, 0.9306], ["C", "4e", 0.1441, 0.0356, 0.3965], ["C", "4e", 0.4167, 0.104, 0.2043], ["H", "4e", 0.0864, 0.6836, 0.6623], ["H", "4e", 0.1061, 0.6259, 0.5146], ["H", "4e", 0.2411, 0.6933, 0.8761], ["H", "4e", 0.2998, 0.1586, 0.9224], ["N", "4e", 0.2928, 0.0701, 0.2923]], "relaxed_in": "r²SCAN+rVV10", "starting_structure": "a measured one from the Crystallography Open Database"}, "ground_state": {"method": "r²SCAN+rVV10", "program": "dft", "energy_above_hull_meV_per_atom": 323, "magnetic_order": "none"}, "notes_on_the_results": {"notes": ["Without the coupling, neither edge is a threefold level that lies clear of the other bands, so no split-off energy is given.", "The remaining notes are on the crystal's structure and ground state.", "Its volume ends 6% smaller than in the measured structure from which it began. The calculation leaves out thermal and zero-point expansion."]}, "run_times": {"this_property": ["r²SCAN single point (40 atoms, 24 k-points): 7 s on 4 vCPUs (Intel Xeon).", "r²SCAN single point (40 atoms, 96 k-points): 13 s on 16 vCPUs (Intel Xeon).", "r²SCAN single point with band energies, 2 runs (40 atoms, 24 k-points): 6 s (bands at 5 k-points) and 16 s (bands at 68 k-points) on 16 vCPUs (Intel Xeon).", "r²SCAN+SOC single point with band energies (40 atoms, 24 k-points, with a search for the band edges over many further k-points): 26 s on 16 vCPUs (Intel Xeon).", "Together these used 17 vCPU-minutes."]}}